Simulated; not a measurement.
{"formula": "RhIn4", "space_group": "P4/mmm", "property": "relaxed structure and formation energy", "method": {"name": "r²SCAN", "program": "dft", "known_error": "On alloys and other crystals with few anions or none in our tests, it missed measured formation enthalpies by 0.05 eV per atom and volumes by 1.5% on average. Its competing phases and elements may have used any of our builds. Put on one zero, their energies agreed within 0.13 meV per atom in nine of ten, but about one magnetic run in fifty ended in another state."}, "notes": ["The hull is built from a list of measured and predicted phases of these elements, in the same method. Most of those were relaxed by a learned potential and then loosely by DFT, which in a few left the potential's cell as it was.", "In our tests the cohesive energies of 22 transition metals missed by 0.4 eV per atom on average, and a compound carries its elements' errors in proportion.", "The states at the Fermi level are averaged over about 0.1 eV.", "The formation energy is relative to fcc Rh and tetragonal In.", "Our list of phases has no other structure of this formula, so none was compared."], "structure": {"cell": {"a": 4.507, "c": 5.967}, "sites": [["Rh", "1a", 0, 0, 0], ["In", "4i", 0, 0.5, 0.2581]], "relaxed_in": "r²SCAN", "before_relaxation": {"source": "a calculated one from the Alexandria database", "space_group": "P4/nbm", "origin_choice": 2, "cell": {"a": 6.368, "c": 5.932}, "sites": [["Rh", "2a", 0.25, 0.25, 0], ["In", "8m", 0.0522, 0.9478, 0.2593]]}}, "values": {"formation_energy_eV_per_atom": -0.25, "energy_above_hull_meV_per_atom": 64, "cohesive_energy_eV_per_atom": 3.26, "band_gap_eV": 0.0, "states_at_fermi_level_per_eV_per_atom": 0.54, "unenhanced_sommerfeld_coefficient_mJ_per_K2_per_mol_of_atoms": 1.28, "density_g_per_cm3": 7.7, "volume_Å3_per_atom": 24.25, "magnetic_order": "none", "dimensions_of_bonding": 3, "is_polar": false, "nearest_neighbours_Å": {"Rh–In": 2.73}, "neighbours": {"Rh": "8 In at 2.73 Å [cube]", "In": "2 Rh at 2.73 Å and 6 In (1 at 2.89, 1 at 3.08 and 4 at 3.19 Å)"}, "lowest_mixture_of_other_formulas": [{"formula": "Rh2In9", "space_group": "P2_1/c", "share_of_atoms": 0.733, "formation_energy_eV_per_atom": -0.286, "structure_is_by_analogy": true}, {"formula": "RhIn3", "space_group": "P4_2/mnm", "share_of_atoms": 0.267, "formation_energy_eV_per_atom": -0.392, "structure_is_from": "the Materials Project"}], "energy_above_that_mixture_meV_per_atom": 64}, "notes_on_the_results": {"notes": ["DFT reaches this structure both by itself and after a learned potential has taken the relaxation's first steps. No distortion of lower symmetry was looked for, except any that an order of spins or orbitals brings, so the crystal may be unstable against one.", "The crystal's relaxation began in space group P4/nbm with 10 atoms in the primitive cell, and ended within 0.03 Å of the higher symmetry of space group P4/mmm.", "No lower state came from starting with parallel or opposed spins."]}, "run_times": {"relaxation_and_ground_state": ["The learned potential PET-MAD, first guess at the structure, which DFT may not use (10 atoms): 15 s on 4 vCPUs (AMD EPYC).", "r²SCAN single point, 19 runs: from 4 s (5 atoms, 256 k-points, light settings) to 62 s (20 atoms, 64 k-points, spin-polarised, light settings) on 4 vCPUs, summing to 5.3 min.", "r²SCAN relaxation, 5 runs: from 8 s (5 atoms, 720 k-points, 4 steps) to 20 s (10 atoms, 144 k-points, 5 steps) on 4 vCPUs, summing to 74 s.", "r²SCAN relaxation (10 atoms, 360 k-points, 4 steps): 16 s on 16 vCPUs (Intel Xeon Platinum 8259CL).", "r²SCAN single point with band energies (5 atoms, 360 k-points, bands at 186 k-points): 21 s on 4 vCPUs (Intel Xeon Platinum 8223CL).", "Together these used 33 vCPU-minutes."]}}